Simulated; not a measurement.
{"series": "added X (16.1 per nm², or 1 for each (1×1) cell of the unreconstructed face), on bare Rh(111)", "what_changes": "the halogen X", "about": "These values are gathered from the members' own records, and the series may have further members that aren't given here. A pair of members is compared in the methods that have both. The methods disagree on it if two put it in opposite orders, each by more than any stated margin, and it's otherwise too close to tell if one is within that margin. Signs are counted likewise. A percentage is null where the mean size is within the margin. Agreement between methods doesn't show that they're right.", "quantities": [{"quantity": "the mean energy of 1/2 X₂(g) → X(surface), in eV", "methods_and_checks": ["r²SCAN+rVV10, on the lowest structures that a search on learned potentials and DFT's relaxations found. A mean or a change counts from the starting surface. RPBE and rev-vdW-DF2 are single points on the r²SCAN+rVV10 structures and lattice, and of those only rev-vdW-DF2 has dispersion. The cell keeps the untreated lattice, so a modified layer can be strained. Energies have no zero-point, thermal or spin–orbit terms, and none is a barrier. Against measurements, r²SCAN+rVV10 overbound atoms on metals by a mean 12% of their bonds (28% for halogens), where RPBE erred by 5%, and its shifts of levels were off by 38%. Both missed our marks."], "members": [{"member": "F", "note": "Back bonds broken in the cell: 15. Added atoms that lie beneath a neighbour: 2. Atoms other than H, N, O, S and halogens that lie over 1.2 Å from the starting places that they best match: 2 Rh (up to 3.8 Å; 2 lifted by over 1.5 Å, and at most 2.3). Its own record lists a doubt.", "r²SCAN+rVV10": -2.46, "RPBE": -1.84, "rev-vdW-DF2": -2.18}, {"member": "Cl", "note": "Back bonds broken in the cell: 17. Added atoms that lie beneath a neighbour: 5. Atoms other than H, N, O, S and halogens that lie over 1.2 Å from the starting places that they best match: 2 Rh (up to 5.0 Å; 2 lifted by over 1.5 Å, and at most 3.7). Its own record lists a doubt.", "r²SCAN+rVV10": -1.4, "RPBE": -0.75, "rev-vdW-DF2": -1.2}, {"member": "Br", "note": "Back bonds broken in the cell: 17. Added atoms that lie beneath a neighbour: 5. Atoms other than H, N, O, S and halogens that lie over 1.2 Å from the starting places that they best match: 2 Rh (up to 5.0 Å; 2 lifted by over 1.5 Å, and at most 3.9). Its own record lists a doubt.", "r²SCAN+rVV10": -1.25, "RPBE": -0.57, "rev-vdW-DF2": -1.07}], "agreement": {"margin": 0.03, "all methods": {"on_each_member's_sign": {"agree": 3, "disagree": 0}, "on_each_pair's_order": {"agree": 3, "disagree": 0}}, "RPBE against r²SCAN+rVV10": {"on_each_member's_sign": {"agree": 3, "disagree": 0}, "on_each_pair's_order": {"agree": 3, "disagree": 0}, "mean_difference": 0.65, "mean_absolute_difference_as_percent_of_the_mean_size": 38.2, "mean_absolute_difference_in_changes_between_members_as_percent_of_their_mean_size": 5.0}, "rev-vdW-DF2 against r²SCAN+rVV10": {"on_each_member's_sign": {"agree": 3, "disagree": 0}, "on_each_pair's_order": {"agree": 3, "disagree": 0}, "mean_difference": 0.22, "mean_absolute_difference_as_percent_of_the_mean_size": 12.9, "mean_absolute_difference_in_changes_between_members_as_percent_of_their_mean_size": 8.3}}}, {"quantity": "the change of the work function, in eV", "methods_and_checks": ["r²SCAN+rVV10, on the lowest structures that a search on learned potentials and DFT's relaxations found. A mean or a change counts from the starting surface. RPBE and rev-vdW-DF2 are single points on the r²SCAN+rVV10 structures and lattice, and of those only rev-vdW-DF2 has dispersion. The cell keeps the untreated lattice, so a modified layer can be strained. Energies have no zero-point, thermal or spin–orbit terms, and none is a barrier. Against measurements, r²SCAN+rVV10 overbound atoms on metals by a mean 12% of their bonds (28% for halogens), where RPBE erred by 5%, and its shifts of levels were off by 38%. Both missed our marks. A rebuilt layer's shift of levels depends on the structure that its search ended in, which all the methods share. In 76 such layers a second search moved it by a mean 22% (0.24 eV) in r²SCAN+rVV10, and by up to 2 eV, with a change of sign. It moved 78 plain overlayers' shifts by a mean 4%, and seven of those by 0.05 to 0.5 eV."], "members": [{"member": "F", "note": "Its own record lists a doubt.", "r²SCAN+rVV10": 2.28, "RPBE": 2.03, "rev-vdW-DF2": 1.95}, {"member": "Cl", "note": "Its own record lists a doubt.", "r²SCAN+rVV10": 1.98, "RPBE": 1.84, "rev-vdW-DF2": 1.61}, {"member": "Br", "note": "Its own record lists a doubt.", "r²SCAN+rVV10": 1.56, "RPBE": 1.41, "rev-vdW-DF2": 1.18}], "agreement": {"margin": 0.03, "all methods": {"on_each_member's_sign": {"agree": 3, "disagree": 0}, "on_each_pair's_order": {"agree": 3, "disagree": 0}}, "RPBE against r²SCAN+rVV10": {"on_each_member's_sign": {"agree": 3, "disagree": 0}, "on_each_pair's_order": {"agree": 3, "disagree": 0}, "mean_difference": -0.18, "mean_absolute_difference_as_percent_of_the_mean_size": 9.3, "mean_absolute_difference_in_changes_between_members_as_percent_of_their_mean_size": 15.3}, "rev-vdW-DF2 against r²SCAN+rVV10": {"on_each_member's_sign": {"agree": 3, "disagree": 0}, "on_each_pair's_order": {"agree": 3, "disagree": 0}, "mean_difference": -0.36, "mean_absolute_difference_as_percent_of_the_mean_size": 18.6, "mean_absolute_difference_in_changes_between_members_as_percent_of_their_mean_size": 6.9}}}, {"quantity": "the energy to take off RhX₃(g), in eV", "methods_and_checks": ["r²SCAN+rVV10. Each value is one local removal from the lowest structure that a search found, with ligands from within 5 Å. What stays behind was only relaxed, so a value is an upper bound, and can jump by several eV between members with the atom that was within reach and how well its hole heals. All the methods share those structures, so their agreement doesn't make such a jump a trend in etching. None has been checked against a measurement. RPBE and rev-vdW-DF2 are single points on the r²SCAN+rVV10 structures and lattice, and of those only rev-vdW-DF2 has dispersion. The cell keeps the untreated lattice, so a modified layer can be strained. Energies have no zero-point, thermal or spin–orbit terms, and none is a barrier."], "members": [{"member": "F", "note": "Bonds cut: 7 Rh–Rh and 4 Rh–F. It had 1 of its 3 ligands, and took 2 from other atoms. With the rest in its lowest known form it would be 2.86 eV in r²SCAN+rVV10, by a run with a doubt. Its own record lists a doubt.", "r²SCAN+rVV10": 4.04, "RPBE": 1.56, "rev-vdW-DF2": 3.47}, {"member": "Cl", "note": "Bonds cut: 4 Rh–Cl. It had 3 of its 3 ligands already. Its own record lists a doubt.", "r²SCAN+rVV10": 3.12, "RPBE": 1.34, "rev-vdW-DF2": 2.97}, {"member": "Br", "note": "Bonds cut: 4 Rh–Br. It had 3 of its 3 ligands already. Its own record lists a doubt.", "r²SCAN+rVV10": 2.93, "RPBE": 0.74, "rev-vdW-DF2": 2.81}], "agreement": {"margin": 0.03, "all methods": {"on_each_member's_sign": {"agree": 3, "disagree": 0}, "on_each_pair's_order": {"agree": 3, "disagree": 0}}, "RPBE against r²SCAN+rVV10": {"on_each_member's_sign": {"agree": 3, "disagree": 0}, "on_each_pair's_order": {"agree": 3, "disagree": 0}, "mean_difference": -2.15, "mean_absolute_difference_as_percent_of_the_mean_size": 63.9, "mean_absolute_difference_in_changes_between_members_as_percent_of_their_mean_size": 63.1}, "rev-vdW-DF2 against r²SCAN+rVV10": {"on_each_member's_sign": {"agree": 3, "disagree": 0}, "on_each_pair's_order": {"agree": 3, "disagree": 0}, "mean_difference": -0.28, "mean_absolute_difference_as_percent_of_the_mean_size": 8.3, "mean_absolute_difference_in_changes_between_members_as_percent_of_their_mean_size": 40.5}}}, {"quantity": "the energy to take off RhX₂(g), in eV", "methods_and_checks": ["r²SCAN+rVV10. Each value is one local removal from the lowest structure that a search found, with ligands from within 5 Å. What stays behind was only relaxed, so a value is an upper bound, and can jump by several eV between members with the atom that was within reach and how well its hole heals. All the methods share those structures, so their agreement doesn't make such a jump a trend in etching. None has been checked against a measurement. RPBE and rev-vdW-DF2 are single points on the r²SCAN+rVV10 structures and lattice, and of those only rev-vdW-DF2 has dispersion. The cell keeps the untreated lattice, so a modified layer can be strained. Energies have no zero-point, thermal or spin–orbit terms, and none is a barrier."], "members": [{"member": "Cl", "note": "Bonds cut: 4 Rh–Cl. It had 2 of its 2 ligands already. Its own record lists a doubt.", "r²SCAN+rVV10": 3.18, "RPBE": 1.58, "rev-vdW-DF2": 3.11}, {"member": "Br", "note": "Bonds cut: 4 Rh–Br. It had 2 of its 2 ligands already. Its own record lists a doubt.", "r²SCAN+rVV10": 3.45, "RPBE": 1.54, "rev-vdW-DF2": 3.35}], "agreement": {"margin": 0.03, "all methods": {"on_each_member's_sign": {"agree": 2, "disagree": 0}, "on_each_pair's_order": {"agree": 0, "disagree": 1}}, "RPBE against r²SCAN+rVV10": {"on_each_member's_sign": {"agree": 2, "disagree": 0}, "on_each_pair's_order": {"agree": 0, "disagree": 1}, "mean_difference": -1.76, "mean_absolute_difference_as_percent_of_the_mean_size": 52.9, "mean_absolute_difference_in_changes_between_members_as_percent_of_their_mean_size": 114.8}, "rev-vdW-DF2 against r²SCAN+rVV10": {"on_each_member's_sign": {"agree": 2, "disagree": 0}, "on_each_pair's_order": {"agree": 1, "disagree": 0}, "mean_difference": -0.085, "mean_absolute_difference_as_percent_of_the_mean_size": 2.6, "mean_absolute_difference_in_changes_between_members_as_percent_of_their_mean_size": 11.1}}}]}